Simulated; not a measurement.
{"formula": "La4RhPtTe2", "space_group": "P2/m", "property": "optical response and colour of a metal", "method": {"name": "r²SCAN+rVV10", "program": "dft", "known_error": "In our tests on 21 metals, its reflectance near 633 nm missed the measured one by 4 percentage points in the median, but by 19 to 28 in copper, TiN and AuAl₂, and in an earlier test by 38 in VN."}, "notes": ["The spectrum is that of independent particles, without local fields or spin–orbit coupling. The free electrons' damping isn't calculated, but taken as 0.1 eV. The transitions between bands are smeared by 0.1 eV, and their lifetimes, which would smooth peaks and dips, are left out.", "A reflectance is a flat surface's at normal incidence, and the colour is that of its mirror reflection in daylight. They and ε are means over polarisations. The film is free-standing and has that mean ε, and the sunlight is AM1.5G. The sphere is far smaller than the wavelength, and a value for a range is a mean over photon energy. The dip is the lowest clear local minimum from 390 to 750 nm, and its place is only rough.", "r²SCAN+rVV10 misplaces the f levels of La, so the transitions from or to them are unreliable.", "The lowest plasmon is taken as the first energy at which ε₁ rises through zero with an ε₂ under 2, or under 5 if that zero is sharp. The strongest peak of energy loss can lie far higher. Over 8 eV ε₁ often grazes zero, so the plasmon can be many eV wide, and another zero could have counted. Its energy hasn't been tested against measurement."], "caution": "The crystal's structure or ground state is in some doubt; see the notes after the results.", "structure": {"cell": {"a": 7.417, "b": 4.27, "c": 8.036, "beta": 107.65}, "sites": [["La", "2m", 0.257, 0, 0.7868], ["La", "2n", 0.233, 0.5, 0.2115], ["Rh", "1a", 0, 0, 0], ["Pt", "1e", 0.5, 0.5, 0], ["Te", "1f", 0, 0.5, 0.5], ["Te", "1g", 0.5, 0, 0.5]], "relaxed_in": "r²SCAN+rVV10", "starting_structure": "a calculated one from the Alexandria database"}, "values": {"unscreened_plasma_energy_of_free_electrons_eV": 2.89, "least_unscreened_plasma_energy_over_polarisations_eV": 2.75, "polarisation_of_plasmon_and_onset": "in the direction in which the crystal conducts best", "lowest_plasmon_eV": 12.9, "interband_onset_eV": null, "reflectance_percent": {"450 nm": 40, "550 nm": 33, "633 nm": 27, "650 nm": 26}, "permittivity_at_633_nm": {"ε1": 6.9, "ε2": 5.1}, "dip_in_reflectance": {"wavelength_nm": 660, "reflectance_percent": 26}, "interband_ε2": {"0.5 eV": 20, "0.75 eV": 15, "1 eV": 12, "1.25 eV": 10, "1.5 eV": 8.2, "2 eV": 5.1, "3 eV": 12, "5 eV": 8.5}, "colour_CIELAB": {"L*": 64, "a*": -4, "b*": -9, "C*": 10}, "sunlight_absorbed_by_an_opaque_piece_percent": 61, "daylight_through_a_10_nm_film_percent": 47, "width_of_hyperbolic_range_eV": 0.0, "absorption_of_a_small_sphere_in_water_um2_per_um3": {"400 to 700 nm": 10, "700 to 1350 nm": 11}, "mean_interband_ε2_from_800_to_2500_nm": 12}, "ground_state": {"method": "r²SCAN+rVV10", "program": "dft", "energy_above_hull_meV_per_atom": 46, "magnetic_order": "none"}, "notes_on_the_results": {"notes": ["The free electrons' plasma energy is 2.89 eV (3.1 along b, 2.9 at 22° from a and 2.8 at 40° from c). The plasmon is given for light polarised in the direction in which the crystal conducts best. That polarisation's ε₁ first rises through zero at 1.07 eV, but with an ε₂ of 10 that is too damped to count as a plasmon. The lowest zero that is sharp, or has little loss, is the plasmon at 12.90 eV.", "Up to 8 eV, the mean ε₂ of the transitions between bands has a local peak of 14 at 3.5 eV. For light polarised in the direction in which the crystal conducts best, the ε₂ of the transitions between bands is already over 1 at 0.3 eV, the lowest energy that is looked at, so no onset is given. A clear window, in which it stays under 1 just above the plasmon, is looked for only where the plasmon lies under 5 eV.", "At 633 nm, depending on the polarisation, the reflectance runs from 23 to 31%, a contrast of 7 points by the unrounded values.", "Between 0.5 and 5 eV, a small sphere of it in water absorbs with its most prominent peak at 1.68 eV, where its cross-section for each volume is 13 μm² per μm³ and ε is 2.1 + 6.9i for the polarisation that absorbs most. By 5 eV that cross-section has risen further, to 57. The sphere's plasmon needs ε₁ near −3.5 and a small ε₂.", "From 5.11 eV to 5.64 eV, ε₁ is negative for one polarisation and positive for another, and that is the widest of several such stretches. But to count as hyperbolic it has to be larger in size than ε₂ in both, and no such range is 0.05 eV wide. Within that stretch it comes nearest at 5.36 eV, where ε is −1.5 + 9.3i perpendicular to the ab plane and 0.55 + 7.7i along b.", "The remaining notes are on the crystal's structure and ground state.", "Spin–orbit coupling takes the ground state's density of states at the Fermi level from 0.75 to 0.59 per eV per atom. So large a change may come from a sharp peak, and is then unreliable."]}, "run_times": {"this_property": ["r²SCAN+rVV10 single point with independent-particle optics (8 atoms, 240 k-points, 120-point k-mesh for the optics, 180 bands, k·p interpolation between the k-points): 59 s on 16 vCPUs (AMD EPYC)."]}}